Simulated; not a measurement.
{"formula": "C11H7AuIN", "space_group": "P-1", "property": "relaxed structure and formation energy", "method": {"name": "r²SCAN+rVV10", "program": "dft", "known_error": "On molecular and organic crystals with hydrogen in our tests, none with a Hubbard U, it put 14 formation energies 0.1 eV per atom below their measured enthalpies, and made volumes 5% too small, on average. Its competing phases and elements may have used any of our builds. Put on one zero, their energies agreed within 0.13 meV per atom in nine of ten, but about one magnetic run in fifty ended in another state."}, "notes": ["The values with spin–orbit coupling rest on a further run, with no atom moved. All the others leave it out.", "The hull is built from a list of measured and predicted phases of these elements, in the same method. Most of those were relaxed by a learned potential and then loosely by DFT, which in a few left the potential's cell as it was.", "In our tests the cohesive energies of 22 transition metals missed by 0.4 eV per atom on average, and a compound carries its elements' errors in proportion.", "The formation energy leaves out zero-point energy, which matters with so much hydrogen.", "The cohesive energy is relative to free atoms, and not to free molecules.", "An organic compound can lie far above the hull and still keep, since its bonds change only over high barriers.", "The groups are judged by their atoms' distances, and leave out bonds to metals.", "A label such as H1 counts that element's sites, in the structure's order.", "The formation energy is relative to N₂ molecules, H₂ molecules, fcc Au, graphite and solid I₂.", "Our list of phases has no other structure of this formula, so none was compared.", "In a crystal of molecules, the gap in r²SCAN+rVV10 was typically 35 to 45% narrower than by G₀W₀ in our tests.", "With spin–orbit coupling a gap in r²SCAN+rVV10 is usually too narrow, so it needn't be nearer the real one than the gap without."], "structure": {"cell": {"a": 4.632, "b": 9.644, "c": 12.173, "alpha": 100.75, "beta": 89.73, "gamma": 98.79}, "sites": [["N", "2i", 0.1102, 0.2763, 0.3951], ["H", "2i", -0.0262, 0.4592, 0.6034], ["H", "2i", 0.0395, 0.3616, 0.9692], ["H", "2i", 0.0942, 0.1076, 0.9529], ["H", "2i", 0.2173, 0.9001, 0.7581], ["H", "2i", 0.3148, 0.5458, 0.1173], ["H", "2i", 0.3233, 0.3889, 0.7279], ["H", "2i", 0.4204, 0.035, 0.0854], ["Au", "2i", 0.4941, 0.1694, 0.5586], ["C", "2i", 0.0817, 0.6845, 0.6749], ["C", "2i", 0.1094, 0.5386, 0.6643], ["C", "2i", 0.1851, 0.3318, 0.0273], ["C", "2i", 0.2165, 0.1869, 0.0179], ["C", "2i", 0.2425, 0.7892, 0.753], ["C", "2i", 0.2598, 0.231, 0.4517], ["C", "2i", 0.3019, 0.5005, 0.734], ["C", "2i", 0.3375, 0.434, 0.1089], ["C", "2i", 0.3983, 0.1462, 0.0905], ["C", "2i", 0.4383, 0.7507, 0.8259], ["C", "2i", 0.469, 0.6039, 0.8165], ["I", "2i", 0.1856, 0.8722, 0.2837]], "relaxed_in": "r²SCAN+rVV10", "before_relaxation": {"source": "a measured one from the Crystallography Open Database", "space_group": "P-1", "cell": {"a": 4.74, "b": 9.804, "c": 12.383, "alpha": 99.58, "beta": 91.59, "gamma": 98.13}, "sites": [["N", "2i", 0.1023, 0.2731, 0.3963], ["H", "2i", 0.0029, 0.481, 0.6171], ["H", "2i", 0.062, 0.3547, 0.9781], ["H", "2i", 0.1131, 0.1198, 0.9686], ["H", "2i", 0.2246, 0.8826, 0.7548], ["H", "2i", 0.3114, 0.5207, 0.1111], ["H", "2i", 0.3234, 0.4165, 0.7334], ["H", "2i", 0.4138, 0.0538, 0.0874], ["Au", "2i", 0.4956, 0.1784, 0.5632], ["C", "2i", 0.0909, 0.6896, 0.6764], ["C", "2i", 0.1145, 0.5481, 0.6688], ["C", "2i", 0.186, 0.3288, 0.028], ["C", "2i", 0.2179, 0.187, 0.0222], ["C", "2i", 0.2461, 0.7892, 0.7517], ["C", "2i", 0.257, 0.235, 0.4559], ["C", "2i", 0.304, 0.5105, 0.7386], ["C", "2i", 0.336, 0.4275, 0.1067], ["C", "2i", 0.3962, 0.1479, 0.0923], ["C", "2i", 0.4413, 0.7516, 0.8258], ["C", "2i", 0.471, 0.6092, 0.8181], ["I", "2i", 0.1809, 0.8685, 0.2868]]}}, "values": {"formation_energy_eV_per_atom": 0.073, "energy_above_hull_meV_per_atom": 262, "cohesive_energy_eV_per_atom": 5.22, "band_gap_eV": 2.78, "gap_is_direct": true, "least_direct_gap_eV": 2.78, "density_g_per_cm3": 3.0, "volume_Å3_per_atom": 12.57, "magnetic_order": "none", "formation_energy_with_spin_orbit_eV_per_atom": 0.076, "band_gap_with_spin_orbit_eV": 2.64, "least_direct_gap_with_spin_orbit_eV": 2.65, "covalent_groups_of_non_metals_per_formula_unit": {"C11H7N": 1}, "dimensions_of_bonding": 0, "is_polar": false, "nearest_neighbours_Å": {"H–C": 1.08, "N–C": 1.16, "C–C": 1.37, "Au–C": 1.93, "Au–I": 2.56}, "neighbours": {"N": "2 C at 1.16 and 1.37 Å (174° apart)", "H1, H2, H3, H4, H5, H6 and H7": "1 C at 1.08 to 1.09 Å", "Au": "1 C at 1.93 Å and 1 I at 2.56 Å (C–Au–I 171°) [1 more I at 3.69 Å]", "C1": "1 N at 1.37 Å and 2 C at 1.38 and 1.41 Å", "C2, C3, C4, C5, C7, C8 and C9": "1 H at 1.08 to 1.09 Å and 2 C at 1.37 to 1.41 Å (C–C–C 119 to 121°)", "C6": "1 N at 1.16 Å and 1 Au at 1.93 Å (N–C–Au 174°)", "C10 and C11": "3 C at 1.41 to 1.43 Å", "I": "1 Au at 2.56 Å"}, "shortest_distances_of_other_pairs_Å": {"Au–Au": 3.32}, "lowest_mixture_of_other_formulas": [{"formula": "C", "share_of_atoms": 0.488}, {"formula": "NH4I", "space_group": "P4/nmm", "share_of_atoms": 0.286, "formation_energy_eV_per_atom": -0.499, "structure_is_from": "the Materials Project"}, {"formula": "CH4", "space_group": "I-43m", "share_of_atoms": 0.179, "formation_energy_eV_per_atom": -0.258, "structure_is_from": "the Materials Project"}, {"formula": "Au", "share_of_atoms": 0.048}], "energy_above_that_mixture_meV_per_atom": 262}, "measured": ["Measured at 296 K: a = 4.740 Å, b = 9.804 Å, c = 12.383 Å, α = 99.58°, β = 91.59° and γ = 98.13° (Dalton transactions, 2019; COD 7701085). The relaxed volume is 5.9% smaller. In the measured cell, the relaxed fractional coordinates put every atom but H within 0.11 Å of its measured place, and every H within 0.27 Å. A measured place of H is often rough, above all where it was found with X-rays, which hardly see H and put it too near the atom that it is bonded to.", "Measured: volume 13.35 Å³/atom (296 K, diffraction)."], "notes_on_the_results": {"notes": ["DFT reaches this structure both by itself and after a learned potential has taken the relaxation's first steps. No distortion of lower symmetry was looked for, except any that an order of spins or orbitals brings, so the crystal may be unstable against one.", "Its volume ends 6% smaller than in the measured structure from which it began. The calculation leaves out thermal and zero-point expansion.", "The strongest bonds, judged by their lengths, form separate AuC₁₁NH₇I groups, and the shortest contact between those is H–H at 2.22 Å. Between atoms other than H it is Au–Au at 3.32 Å.", "No moments survive from a start with parallel spins.", "The band gap is direct, at a point near k = (−0.5, 0.25, 0.33). The valence bands are as high at the zone-boundary point k = (0, 0.5, −0.5), to within 0.01 eV. The conduction bands are as low at a point near k = (0.45, 0.14, −0.55), to within 0.01 eV. Here k is in the reciprocal axes of the conventional cell."]}, "run_times": {"relaxation_and_ground_state": ["The learned potential PET-MAD, first guess at the structure, which DFT may not use (42 atoms): 29 s on 4 vCPUs (AMD EPYC).", "r²SCAN+rVV10 single point, 3 runs (42 atoms, 16 k-points): from 5 s to 23 s (spin-polarised) on 16 vCPUs, summing to 35 s.", "r²SCAN+rVV10 relaxation, 5 runs (42 atoms): from 12 s (12 k-points, 8 steps) to 65 s (16 k-points, 8 steps) on 16 vCPUs, summing to 2.5 min.", "r²SCAN+rVV10 single point with band energies, 3 runs (42 atoms, 20 k-points): from 5 s (bands at 15 k-points) to 31 s (bands at 76 k-points) on 16 vCPUs, summing to 54 s.", "r²SCAN+rVV10+SOC single point with band energies, 2 runs (42 atoms, 16 k-points): 15 s (bands at 13 k-points) and 65 s (with a search for the band edges over many further k-points) on 16 vCPUs.", "Together these used 87 vCPU-minutes."]}}